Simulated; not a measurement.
{"formula": "La2MnPt4Ge3", "space_group": "P-4m2", "property": "magnetic moments under pressure", "method": {"name": "r²SCAN, from cells of slightly less and more volume with the shape and atoms relaxed, at 0 K", "program": "dft", "known_error": "In our tests of r²SCAN on three strongly magnetic metals, the net moment's fall with pressure was within 12% of the measured one in two of them, but three times too small in YFe₂, and in 29 crystals whose d ln m/d ln V was 1 or more, another meta-GGA found no magnetic order in half, and typically differed by a factor of two in the rest."}, "notes": ["The values leave out spin–orbit coupling.", "The remaining notes are on the crystal's structure and ground state.", "r²SCAN can give a metal moments that are too large, or that the real one lacks, and can choose the wrong order."], "structure": {"cell": {"a": 4.373, "c": 10.208}, "sites": [["La", "2g", 0, 0.5, 0.2509], ["Mn", "1a", 0, 0, 0], ["Pt", "1c", 0.5, 0.5, 0.5], ["Pt", "1d", 0, 0, 0.5], ["Pt", "2g", 0, 0.5, 0.8711], ["Ge", "1b", 0.5, 0.5, 0], ["Ge", "2g", 0, 0.5, 0.6287]], "relaxed_in": "r²SCAN", "starting_structure": "a calculated one from the Alexandria database"}, "values": {"log_moment_slope_with_log_volume": 0.41, "hydrostatic_bulk_modulus_GPa": 130}, "ground_state": {"method": "r²SCAN", "program": "dft", "energy_above_hull_meV_per_atom": 38, "magnetic_order": "antiferromagnetic"}, "notes_on_the_results": {"notes": ["With 2% less and more volume (steps of 0.02 in ln V), and the shape and atoms relaxed, in the same magnetic order, the pressure changes by +2.73 and −2.48 GPa, which is a bulk modulus of 130 GPa. Each 1% of volume changes a by 0.40% and c by 0.21%.", "The integral of the spin density's size, which is 0.49 μB per atom, changes by −0.86% when squeezed and by +0.80% when stretched, so d ln m/d ln V is 0.41."]}, "run_times": {"this_property": ["r²SCAN relaxation in a fixed cell, 5 runs (20 atoms, 216 k-points, spin-polarised): from 64 s (1 step) to 2.7 min (4 steps) on 16 vCPUs (Intel Xeon), summing to 9.5 min."]}}